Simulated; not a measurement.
{"formula": "In8Ga3Sn4", "space_group": "P-4m2", "property": "orbital make-up of the electronic states", "method": {"name": "r²SCAN, with Löwdin's projections of the states", "program": "our DFT code", "known_error": "In our tests on 61 crystals, our DFT code and VASP agreed within 0.05 eV on a centre and 1 point on a share nine times in ten, but another choice of orbitals often changes a share by 10 to 60% of itself, and typically moves a centre by 0.1 eV, or by 0.3 for an early metal's d and 0.7 for a metal's p."}, "notes": ["Our DFT code projects the states on free atoms' orbitals, made orthogonal by Löwdin's method, and our own script averages over energy, so counts and shares are approximate.", "A shell's centre is the mean energy of the middle 80% of its filled states, over all its element's atoms, and its marks are the means around their 10% and 90% points. Its count includes its share of the bonds, so a formally empty shell has one too.", "Energies are from the Fermi level, and states are counted down to −17 eV. A shell may have gaps between its marks, so its centre is a mean and needn't be a level. Weight in a distant band can pull a mark far out, and the centre too.", "Densities of states are of both spins, and are converged to about 5%, except beside narrow peaks and in dips. Those at the Fermi level are averaged over about 0.1 eV, so beside a steep edge they take in its tail.", "The rest of the states lies in shells that aren't named, such as most elements' outer s, or in no orbital, as between the atoms.", "These states are calculated without spin–orbit coupling, which would split In 5p and Sn 5p.", "The remaining notes are on the crystal's structure and ground state.", "r²SCAN puts grey tin, the reference for Sn, about 0.1 eV per atom too far below white tin, the metal (against the real difference in Mehl et al., arXiv:2010.07168). So a metal's formation energy can be about 0.1 eV too high for each Sn atom, as our fit to measured intermetallics also finds, with a wide scatter. That changes its energy above the hull only where elemental Sn is a competing phase."], "caution": "The crystal's structure or ground state is in some doubt; see the notes after the results.", "values": {"filled_shells": {"In 5s": {"electrons_per_atom": 1.3, "centre_eV": -4.45, "lower_mark_eV": -8.4, "upper_mark_eV": -1.0}, "In 5p": {"electrons_per_atom": 1.6, "centre_eV": -3.84, "lower_mark_eV": -8.7, "upper_mark_eV": -0.6}, "Ga 4s": {"electrons_per_atom": 1.3, "centre_eV": -5.43, "lower_mark_eV": -9.7, "upper_mark_eV": -1.3}, "Ga 4p": {"electrons_per_atom": 1.9, "centre_eV": -4.04, "lower_mark_eV": -8.9, "upper_mark_eV": -0.7}, "Sn 5s": {"electrons_per_atom": 1.5, "centre_eV": -6.5, "lower_mark_eV": -9.7, "upper_mark_eV": -1.9}, "Sn 5p": {"electrons_per_atom": 2.3, "centre_eV": -3.18, "lower_mark_eV": -7.5, "upper_mark_eV": -0.5}}, "states_at_the_fermi_level_per_eV_per_atom": 0.42, "mean_states_per_eV_per_atom_in_ranges_from_the_fermi_level": {"−1.5 to 0 eV": 0.44, "−0.3 to 0 eV": 0.42, "0 to 0.3 eV": 0.47, "0 to 1.5 eV": 0.46}, "shares_at_the_fermi_level_percent": {"In 5p": 33, "Sn 5p": 26, "In 5s": 16, "Ga 4p": 11, "Sn 5s": 6, "Ga 4s": 5, "the rest": 3}, "states_at_the_fermi_level_per_eV_per_atom_of_its_element": {"In 5s": 0.12, "In 5p": 0.26, "Ga 4s": 0.11, "Ga 4p": 0.24, "Sn 5s": 0.091, "Sn 5p": 0.4}}, "structure": {"cell": {"a": 4.675, "c": 17.518}, "sites": [["In", "2e", 0, 0, 0.2639], ["In", "2f", 0.5, 0.5, 0.2514], ["In", "2g", 0, 0.5, 0.121], ["In", "2g", 0, 0.5, 0.6034], ["Ga", "1a", 0, 0, 0], ["Ga", "1b", 0.5, 0.5, 0], ["Ga", "1c", 0.5, 0.5, 0.5], ["Sn", "2g", 0, 0.5, 0.3965], ["Sn", "2g", 0, 0.5, 0.893]], "relaxed_in": "r²SCAN", "starting_structure": "a calculated one from the Alexandria database"}, "ground_state": {"method": "r²SCAN", "program": "our DFT code", "energy_above_hull_meV_per_atom": 98, "magnetic_order": "none"}, "notes_on_the_results": {"notes": ["Within 1.5 eV of the Fermi level the density of states, per eV and atom and averaged over about 0.1 eV, is highest (0.51) at +1.45 eV. Within 1.5 eV of the Fermi level it is lowest (0.39) at −1.20 eV.", "The remaining notes are on the crystal's structure and ground state.", "Started from a learned potential's guess instead, DFT relaxes the crystal into another form, with space group P-4m2 and 25.88 Å³ per atom, which is 4 meV per atom lower."]}, "run_times": {"this_property": ["Our DFT code, r²SCAN single point with density of states (15 atoms, 192 k-points, 784-point k-mesh for the density of states): 61 s on 16 vCPUs (AMD EPYC)."]}}